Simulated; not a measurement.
{"formula": "Tl2ThTe3", "space_group": "C2/m", "property": "refractive index and optical absorption", "method": {"name": "r²SCAN+rVV10 by independent particles, moved to HSE06's gap, without excitons, local fields, phonons or spin–orbit coupling", "program": "dft", "known_error": "In our tests on 54 crystals with direct gaps over 1.2 eV, it missed the refractive index measured below the gap by 3% on average, while Abbe numbers were about a quarter too high, and absorption near the edge was often only half the measured."}, "notes": ["If p, d or f levels of Tl and Te form a band edge, spin–orbit coupling mixes them, which can brighten a weak or forbidden transition, though not one that parity forbids, and can shrink the spread between polarisations.", "The onsets share the error of HSE06's gap. In our tests on 150 semiconductors to which it gave 1 to 4 eV, HSE06 missed the measured gap by 0.3 eV on average, and was up to about 1 eV too narrow in ionic ones.", "Coordinates of k are in the reciprocal axes of the conventional cell.", "The remaining notes are on the crystal's structure and ground state.", "The gap in r²SCAN+rVV10 is typically 20 to 30% too narrow, by our tests.", "With spin–orbit coupling a gap in r²SCAN+rVV10 is usually too narrow, so it needn't be nearer the real one than the gap without."], "caution": "Some of these results are doubtful; see the notes after them.", "values": {"refractive_index_at_long_wavelengths": 3.06, "electronic_permittivity": 9.35, "refractive_index_at_589_nm": 3.62, "refractive_index_at_589_nm_by_polarisation": {"nearly perpendicular to the ab plane": 3.58, "along b": 3.6, "at 3° from a": 3.69}, "birefringence_at_long_wavelengths": 0.028, "birefringence_at_589_nm": 0.113, "abbe_number": null, "onset_of_direct_absorption_at_1_per_μm_eV": 2.31, "onset_above_band_gap_eV": 0.55, "onset_of_direct_absorption_at_10_per_μm_eV": 2.51, "direct_absorption_at_589_nm_per_μm": 0, "efficiency_of_an_ideal_solar_cell_0.5_μm_thick_by_direct_absorption_percent": 11.9}, "structure": {"cell": {"a": 8.065, "b": 13.786, "c": 8.372, "beta": 108.04}, "sites": [["Tl", "2a", 0, 0, 0], ["Tl", "2d", 0, 0.5, 0.5], ["Tl", "4g", 0, 0.3443, 0], ["Th", "4h", 0, 0.1687, 0.5], ["Te", "4i", 0.2139, 0, 0.7172], ["Te", "8j", 0.2422, 0.18, 0.269]], "relaxed_in": "r²SCAN+rVV10", "starting_structure": "a calculated one from the Alexandria database"}, "ground_state": {"method": "r²SCAN+rVV10", "program": "dft", "energy_above_hull_meV_per_atom": 0, "magnetic_order": "none"}, "notes_on_the_results": {"notes": ["Every transition is moved up by 0.32 eV, which makes the least direct gap 2.19 eV, as in HSE06. The band gap in HSE06 is 1.75 eV, and without phonons nothing is absorbed between the two.", "The transition across r²SCAN+rVV10's least direct gap, at the zone-boundary point k = (0, 0, 0.5), is weak: its Kane energy 2|p|²/m is 0.07 eV, as a mean over polarisations. The first transition at that point whose mean Kane energy is 1 eV or more lies 0.94 eV higher.", "Some polarisation reaches 1 per μm at 2.28 eV, and at 2.42 eV all of them do, a spread of 0.14 eV. The first polarisation lies at 23° from a and the last nearly perpendicular to the ab plane, 74° apart.", "Up to 9 eV, the mean ε₂, smoothed by 0.1 eV, has a peak of 19 at 4.4 eV.", "The mean index rises by 0.7406 from 656 to 486 nm, for an Abbe number of 3.5, which doesn't count, since the crystal absorbs at or near those wavelengths.", "Sunlight (AM1.5G) offers 21.0 mA/cm² above the band gap of 1.75 eV, of which a film 500 nm thick on a mirror, with no reflection at its front, absorbs 9.0 by direct transitions. With only the radiative loss of a perfect absorber with that gap, a film's efficiency would be 11.9%. With so indirect a gap a real film also absorbs with a phonon's help, as silicon does, and could be far more efficient.", "Spin–orbit coupling, which is left out, narrows the least direct gap by 0.15 eV, and may move the onsets by as much. The absorption at 589 nm could then be much stronger."]}, "run_times": {"this_property": ["HSE06 single point with band energies (12 atoms, 3×3×3 k-mesh, bands at 8 k-points): 51 s on 16 vCPUs (AMD EPYC).", "r²SCAN+rVV10 single point with independent-particle optics (12 atoms, 36 k-points, 185 bands, k·p interpolation between the k-points): 2.0 min on 4 vCPUs (Intel Xeon).", "r²SCAN+rVV10 single point with independent-particle optics (12 atoms, 36 k-points, 1 k-point for the optics, 50 empty bands): 48 s on 4 vCPUs (Intel Xeon).", "Together these used 25 vCPU-minutes."]}}